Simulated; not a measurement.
{"step": "CCN* → C2* + N*", "face": "tetragonal WSi₂(112)", "about": "Part of a survey of atoms and small clusters of C, B, Si and P, some with N or O, which a precursor or co-reactant might leave in the thermal atomic layer deposition of WSi2 on itself. The slab was cut from the crystal at rev-vdW-DF2's lattice (a = 3.226, c = 7.858 Å), and is 8.4 Å thick, with its lowest 57% of atoms held and Si outermost. In rev-vdW-DF2 it had the lowest surface energy of 19 endings of 9 low-index faces that aren't polar, each in its smallest cell, at chemical potentials midway between those of the film's equilibria with its two neighbouring solids. In rev-vdW-DF2's tests of this slab with Cl, CO and an adatom, a finer k-mesh than the energies' moved an energy of adsorption by up to 0.005 eV (0.3%), a wider cell (where the site was the same) by 0.04 eV (2.4%), and more held layers by 0.09 eV (5.5%), where the percentages are of those energies' mean size. Its outer atoms shift off their symmetric places, in patterns that lie within 0.02 eV a cell of one another. The film is taken to be this form of the crystal, though it may grow in another, or be amorphous.", "method": "Plane-wave PAW DFT in our DFT code. rev-vdW-DF2 made the structures and vibrations, from starts that learned potentials proposed, and r²SCAN+rVV10, optB88-vdW and RPBE are single points on those structures. optB88-vdW is close kin to rev-vdW-DF2, so their agreement shows little, and RPBE has no dispersion, so it binds large fragments too weakly. A star marks what is adsorbed. Each fragment is alone in its cell on a clean face, where a film that grows is crowded and rough. Energies are electronic, with no zero-point energy unless they say so. The slab is W24Si60, with its lowest 48 atoms held, in a cell of 1.24 nm² by 22.5 Å, with a dipole correction. Its k-mesh is 2×2 shifted for structures and 3×3 for energies, which are extrapolated from a Gaussian smearing of 0.2 eV. Each energy had a search for lower electronic states. rev-vdW-DF2's also tested for a magnet, and the other methods have spin only where it found one. Wavenumbers are with the slab held still, so by the reduced mass the stretch of a bond to one of its atoms is too low, by up to about half where that atom is much the lighter. Reactants and products are each at their lowest found, and apart, from runs that aren't among those timed here. Atoms count as bonded within 1.22 times the sum of their covalent radii plus 0.1 Å, and hollows of different stacking aren't told apart.", "search": "The learned potential PET-MAD began 18 scans and 40 guesses with the bonds half made, and refined the lowest, which it also tried at 24 other places. Another learned potential climbed from 32 copies of the lowest tops. DFT tried 2 of the lowest paths, and a lower one may exist. Moves between sites and conformers are taken to be faster than the step. One calculator jumped between all these structures, which is the likely cause of any warning on its trajectory's energy.", "known_errors": ["Against 15 barriers of small molecules on Ru, Rh, Ir and NiAl, derived from measurements (three are those of functionals that match molecular beams, one of them RPBE), the mean absolute error was 0.41 eV (46% of the mean size) in rev-vdW-DF2, 0.50 (55%) in r²SCAN+rVV10, 0.35 (39%) in optB88-vdW and 0.16 (18%) in RPBE. On average rev-vdW-DF2 put the 7 from the gas 0.56 eV (77%) too low, the 5 splittings on the surface 0.29 eV (31%) too low and the 3 recombinations 0.28 eV (22%) too high. In rev-vdW-DF2, 29 differences between them of over 0.2 eV (0.87 on average) were 58% off, and 86% had the right sign. So rev-vdW-DF2 missed our pass mark (0.2 eV and 25%, with differences under 50% off and 85% right in sign). RPBE met it. Trends between faces are barely tested. No measured case had a halogen, a precursor or a large ligand, or was on Mo or a silicide.", "No measured case had B, Si, P, a bare cluster or a C–C scission, and the error in an energy of formation grows with each atom.", "A random 162 steps were searched again on PET-MAD alone, about three times as hard and from another seed. In rev-vdW-DF2 its top was over 0.1 eV lower (about 14% of a typical barrier) in 24, and that much higher in 11. Only 10 of the lower ones were converged saddles that lead to the products, and those were at most 0.5 eV lower.", "As a test of the program alone, VASP made r²SCAN+rVV10 single points on the same structures for 1099 steps of smaller fragments without spin. Its barriers differed from our DFT code's by a mean 0.004 eV (0.6% of their mean size), and by at most 0.03."], "outcome": "The top is a saddle that was converged on DFT's forces, with a negative curvature along its mode. DFT relaxations from its two sides gave the structures before and after it. Those could stop at 0.05 eV/Å, so either may be a shelf and no true minimum.", "top_above_the_reactants_eV": {"rev-vdW-DF2": 1.67, "r²SCAN+rVV10": 1.77, "optB88-vdW": 1.64, "RPBE": 2.04, "range": "0.40 eV, 22% of their mean size (0.13 eV without RPBE)"}, "reaction_energy_eV": {"rev-vdW-DF2": 0.38, "r²SCAN+rVV10": 0.45, "optB88-vdW": 0.3, "RPBE": 0.6, "range": "0.30 eV, 69% of their mean size (0.15 eV without RPBE)", "signs": "agree"}, "rates": {"about": "By transition-state theory, at kT/h over the highest in free energy of the top and the two sides, with no tunnelling, diffusion or count of equivalent paths. Where two fragments meet, a constant is per site, and is to be multiplied by both coverages. The adsorbate's atoms vibrate harmonically on a rigid slab, with imaginary modes and those under 50 cm⁻¹ raised to that, which understates the entropy of what is loosely bound.", "°C": [200, 300, 400], "forward": {"rev-vdW-DF2_zero_point_change_to_the_top_eV": -0.06, "rev-vdW-DF2_prefactor_over_the_top_at_300_°C_per_s": "4.5e+12", "log10_rate_constant_per_s": {"rev-vdW-DF2": [-4.5, -1.5, 0.7], "r²SCAN+rVV10": [-5.6, -2.4, -0.1], "optB88-vdW": [-4.2, -1.2, 0.9], "RPBE": [-8.4, -4.7, -2.1], "range": [4.2, 3.5, 3.0], "range_without_RPBE": [1.4, 1.2, 1.0]}}, "backward": {"rev-vdW-DF2_zero_point_change_to_the_top_eV": -0.03, "rev-vdW-DF2_prefactor_over_the_top_at_300_°C_per_s": "6.8e+12", "log10_rate_constant_per_s": {"rev-vdW-DF2": [-0.6, 1.8, 3.5], "r²SCAN+rVV10": [-0.9, 1.5, 3.2], "optB88-vdW": [-1.1, 1.4, 3.1], "RPBE": [-2.2, 0.5, 2.3], "range": [1.6, 1.3, 1.2], "range_without_RPBE": [0.5, 0.4, 0.4]}}}, "in_rev-vdW-DF2": {"apart": {"CCN*": "C to 2 Si and 1 W; C to 1 Si and 1 W; N to 1 Si", "C2*": "C to 1 Si and 1 W; C to 2 Si and 1 W", "N*": "N to 2 Si and 1 W"}, "along_the_path": {"before": {"eV_against_the_top_on_the_structures_mesh": -0.57, "parting_C2–N3_Å": 1.44, "bonded": "C to 2 Si and 1 W; C to 1 Si and 1 W; N to 2 Si"}, "top": {"eV_against_the_top_on_the_structures_mesh": 0.0, "parting_C2–N3_Å": 2.07, "bonded": "C to 2 Si and 1 W; C to 1 Si and 1 W; N to 3 Si"}, "after": {"eV_against_the_top_on_the_structures_mesh": -0.29, "parting_C2–N3_Å": 2.82, "bonded": "C to 2 Si and 1 W; C to 1 Si and 1 W; N to 3 Si"}}, "at_the_top": {"bonds_to_the_slab_Å": {"C1–Si(s)": [1.89, 2.0], "C1–W(s)": [2.23], "C2–Si(s)": [1.88], "C2–W(s)": [2.22], "N3–Si(s)": [1.78, 1.83, 1.92]}, "own_bonds_Å": {"C1–C2": 1.42}, "bader_charge_e": -4.16, "bader_charges_e": {"C1": -1.34, "C2": -0.79, "N3": -2.03}, "work_function_eV": {"clean": 4.63, "with_it": 4.61}, "d_band_centre_of_the_bonded_atoms_when_clean_eV": -0.31, "largest_move_of_a_slab_atom_Å": 0.31, "wavenumbers_cm-1": "251i 344 405 443 496 535 603 646 1149", "structure_Å": "C1 0.00 0.00 0.56; C2 -0.81 -1.16 0.61; N3 -2.79 -0.85 0.09; W(s) 0.33 -1.18 -1.30; Si(s) -0.68 1.48 -0.38; Si(s) 1.94 0.27 0.18; Si(s) -0.97 -2.93 0.01; Si(s) -2.20 -0.36 -1.67; Si(s) -3.85 -2.19 -0.40; Si(s) -4.13 0.40 0.04"}}, "run_times": ["a search for a fragment's poses with the learned potential PET-MAD (87 atoms): 419 s on 16 vCPUs (AMD EPYC).", "a search for a step's saddles with the learned potential PET-MAD (87 atoms): 1,060 s on 16 vCPUs (Intel Xeon).", "rev-vdW-DF2 search for a saddle and its ends in our DFT code, with the learned potential PET-MAD choosing the steps (87 atoms): 397 s on 16 vCPUs (AMD EPYC).", "rev-vdW-DF2 relaxation of a slab in our DFT code (84 atoms): 26 s on 16 vCPUs (AMD EPYC).", "rev-vdW-DF2 single point on a slab in our DFT code, with a search for lower electronic states, 3 runs (84 to 87 atoms): 18 to 300 s each on 16 vCPUs (AMD EPYC, Intel Xeon).", "r²SCAN+rVV10 single point on a slab in our DFT code, with a search for lower electronic states, 2 runs (84 to 87 atoms): 68 to 150 s each on 16 vCPUs (AMD EPYC, Intel Xeon).", "optB88-vdW single point on a slab in our DFT code, with a search for lower electronic states, 2 runs (84 to 87 atoms): 23 to 51 s each on 16 vCPUs (AMD EPYC, Intel Xeon).", "RPBE single point on a slab in our DFT code, with a search for lower electronic states, 2 runs (84 to 87 atoms): 18 to 33 s each on 16 vCPUs (AMD EPYC).", "searches for saddles and their ends with a learned potential, and not DFT (87 atoms): 13 s on one shared H100.", "rev-vdW-DF2 force constants of an adsorbate by finite differences in our DFT code (87 atoms): 263 s on 16 vCPUs (Intel Xeon)."]}